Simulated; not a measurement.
{"formula": "Rb2La2PaSe6", "space_group": "C2/m", "property": "orbital make-up of the electronic states", "method": {"name": "r²SCAN+rVV10, with Löwdin's projections of the states", "program": "our DFT code", "known_error": "In our tests on 61 crystals, our DFT code and VASP agreed within 0.05 eV on a centre and 1 point on a share nine times in ten, but another choice of orbitals often changes a share by 10 to 60% of itself, and typically moves a centre by 0.1 eV, or by 0.3 for an early metal's d and 0.7 for a metal's p."}, "notes": ["Our DFT code projects the states on free atoms' orbitals, made orthogonal by Löwdin's method, and our own script averages over energy, so counts and shares are approximate.", "A shell's centre is the mean energy of the middle 80% of its filled states, over all its element's atoms, and its marks are the means around their 10% and 90% points. Its count includes its share of the bonds, so a formally empty shell has one too.", "Energies are from the valence-band top, and states are counted down to −12 eV, or −17 for Rb 4p, La 5d, Pa 6d and Se 4p. A shell may have gaps between its marks, so its centre is a mean and needn't be a level. Weight in a distant band can pull a mark far out, and the centre too.", "In reality the 5f states of Pa are much changed by spin–orbit coupling and by correlation, which are left out, so their figures are only a rough guide.", "The shares of the highest filled and the lowest empty state are means over any states that are degenerate with them. Those within 0.3 eV can differ, since a flatter band nearby can outweigh that state.", "The rest of the states lies in shells that aren't named, such as most elements' outer s, or in no orbital, as between the atoms. Most metals' empty p shells aren't projected on, so their neighbours' counts and shares take in part of that weight.", "The d shells of La and Pa are wide enough to take in part of the neighbours' states, so their weight in the filled states can be too high.", "The f shell of La is empty in the free atom, so its count is mixed in from other states, and its weight in the filled states depends much on the projection.", "r²SCAN puts the empty f levels of La too low, so their share of the lowest empty states can be too high.", "These states are calculated without spin–orbit coupling, which would split Rb 4p and Se 4p.", "The remaining notes are on the crystal's structure and ground state.", "Few compounds of Pa have been made, so a missing competing phase is likelier than usual.", "A partly filled 5f shell has several states in r²SCAN, and a calculation can end in one that is up to 0.1 eV per atom above the lowest, with another gap and another ranking of the magnetic orders.", "r²SCAN puts the filled 5f levels of protactinium too high and the empty ones too low, so the real gap may be much wider than r²SCAN's.", "With spin–orbit coupling a gap in r²SCAN+rVV10 is usually too narrow, so it needn't be nearer the real one than the gap without.", "r²SCAN+rVV10 can choose the wrong magnetic order, or give one to a crystal that really has none."], "caution": "The crystal's structure or ground state is in some doubt; see the notes after the results.", "structure": {"cell": {"a": 7.568, "b": 13.003, "c": 8.374, "beta": 107.76}, "sites": [["Rb", "4g", 0, 0.1703, 0], ["La", "4h", 0, 0.3342, 0.5], ["Pa", "2c", 0, 0, 0.5], ["Se", "4i", 0.2496, 0, 0.3016], ["Se", "8j", 0.2265, 0.1604, 0.6982]], "relaxed_in": "r²SCAN+rVV10", "starting_structure": "a calculated one from the Alexandria database"}, "values": {"filled_shells": {"Rb 4p": {"electrons_per_atom": 6.0, "centre_eV": -11.83, "lower_mark_eV": -12.2, "upper_mark_eV": -11.7}, "La 5d": {"electrons_per_atom": 1.7, "centre_eV": null, "lower_mark_eV": null, "upper_mark_eV": -2.5}, "La 4f": {"electrons_per_atom": 0.2, "centre_eV": -2.34, "lower_mark_eV": -3.3, "upper_mark_eV": -1.9}, "Pa 6d": {"electrons_per_atom": 2.4, "centre_eV": null, "lower_mark_eV": null, "upper_mark_eV": -2.8}, "Pa 5f": {"electrons_per_atom": 1.8, "centre_eV": -1.02, "lower_mark_eV": -2.7, "upper_mark_eV": 0.0}, "Se 4p": {"electrons_per_atom": 4.7, "centre_eV": -2.87, "lower_mark_eV": -3.8, "upper_mark_eV": -2.1}}, "shares_within_0.3_eV_of_the_valence_band_top_percent": {"Pa 5f": 97, "La 5d": 2, "Se 4p": 1}, "shares_within_0.3_eV_of_the_conduction_band_bottom_percent": {"Pa 5f": 54, "La 5d": 25, "Se 4p": 6, "Pa 6d": 5, "La 4f": 4, "the rest": 6}, "shares_of_the_highest_filled_state_percent": {"Pa 5f": 99}, "shares_of_the_lowest_empty_state_percent": {"Pa 5f": 67, "La 5d": 24, "Se 4p": 2, "La 4f": 2, "the rest": 5}, "other_spins_edge_below_the_valence_band_top_eV": 1.81, "other_spins_edge_above_the_conduction_band_bottom_eV": 0.12, "top_and_bottom_have_opposite_spins": false}, "ground_state": {"method": "r²SCAN+rVV10", "program": "our DFT code", "energy_above_hull_meV_per_atom": 33, "magnetic_order": "ferromagnetic", "kind_of_order_is_decided_in_this_method": false}, "notes_on_the_results": {"notes": ["Part of La 5d lies far down, among the s bands, which pull its lower mark down to −11.5 eV, and can pull its centre too, which comes out at −3.86 eV, so neither is given as a value.", "Part of Pa 6d lies far down, among the s bands, which pull its lower mark down to −13.0 eV, and can pull its centre too, which comes out at −4.54 eV, so neither is given as a value.", "The highest energy at which Rb 4p holds most of the states is −11.59 eV, and the next band begins 7.20 eV above that.", "The remaining notes are on the crystal's structure and ground state.", "The ground state's moments on protactinium are the spins alone, without the orbital moments that spin–orbit coupling brings. The real moments on protactinium, and their order, may be quite different, or they may vanish.", "The magnetic order is undecided, since the lowest states are too close to rank with confidence. The spins lie 7.5 Å or more apart and hardly couple, so they would be paramagnetic at all but the lowest temperatures."]}, "run_times": {"this_property": ["Our DFT code, r²SCAN+rVV10 single point with density of states (11 atoms, 100 k-points, 567-point k-mesh for the density of states, spin-polarised): 3.5 min on 16 vCPUs (Intel Xeon)."]}}